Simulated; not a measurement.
{"formula": "HfO2", "space_group": "P4_2/nmc", "property": "point defect", "of": {"defect": "S on O's site"}, "method": {"name": "r²SCAN supercell at one k-point, searched from several starting structures in PBEsol, corrected for its size, and set against HSE06's band edges", "program": "VASP 6.6.1, with our DFT code for the band edges and the permittivity, and pydefect 0.10.1 for the correction", "known_error": "This sort of defect wasn't checked systematically, but donors' levels deeper than 0.1 eV were 0.4 eV from measured ones on average, and anion vacancies' 0.6 eV; formation energies were 0.5 eV off for Schottky and Frenkel pairs, nearly all in halides, and a like calculation of neutral oxygen vacancies was 0.8 eV off."}, "notes": ["Charges from +4 to −4 were calculated, in a supercell of 60 atoms whose images lie 9.5 Å apart. There, at one mean-value k-point, away from Γ, VASP relaxed 41 defect structures with PBEsol, and then, with r²SCAN, the best at each charge that the defect held. A relaxation stops, often at its first step in the second functional, once it is predicted to gain under 4 meV more in the first or 8 meV in the second, and that gain is counted. One that runs out of steps may have up to 50 meV left. The size correction (after Kumagai and Oba) uses a static permittivity of 17 to 174 by axis.", "The remaining notes are on the crystal's structure and ground state.", "The gap in r²SCAN is typically 20 to 30% too narrow, by our tests."], "caution": "Some of these results are doubtful; see the notes after them.", "structure": {"origin_choice": 2, "cell": {"a": 3.577, "c": 5.203}, "sites": [["Hf", "2a", 0.75, 0.25, 0.75], ["O", "4d", 0.25, 0.25, 0.0539]], "relaxed_in": "r²SCAN", "starting_structure": "a calculated one from the Materials Project"}, "values": {"stable_charges": null, "transition_levels": null, "formation_energy_with_fermi_level_at_valence_band_top_eV": null, "formation_energy_with_fermi_level_in_mid_gap_eV": null}, "ground_state": {"method": "r²SCAN", "program": "our DFT code", "energy_above_hull_meV_per_atom": 48, "magnetic_order": "none"}, "notes_on_the_results": {"notes": ["The band edges are HSE06's, by our DFT code, 6.4 eV apart. Aligned by the mean electrostatic potential, HSE06's valence-band top lies 0.68 eV below r²SCAN's, and its conduction-band bottom 0.44 eV above r²SCAN's, whose gap is 5.25 eV with the supercell's settings. These values leave out spin–orbit coupling, which hardly changes the ground state's gap. Unless it is said below, a deep level stays put while those edges move, so its depth changes by that edge's shift.", "The defect's levels aren't settled, since at a charge of −3 and −4 the whole cell rearranged. Started from the same rearrangement, the perfect supercell gains nothing that matters in PBEsol, so the rearrangement is the defect's own, and reaches too far for this cell.", "The study goes on without counting those runs of the defect, so none of the numbers below is settled. As the Fermi level rises through the gap, the defect's charge goes from +4 to +2, then 0, then −2, then −4. (+4/+2) lies 2.09 eV above the valence-band top and 4.28 eV below the conduction-band bottom. It takes more than one electron at once (negative U), and there the charge +3 lies 0.62 eV higher. (+2/0) lies 2.38 eV above the valence-band top and 3.99 eV below the conduction-band bottom. It takes more than one electron at once (negative U), and there the charge +1 lies 0.77 eV higher. (0/−2) lies 5.17 eV above the valence-band top and 1.20 eV below the conduction-band bottom. It takes more than one electron at once (negative U), and there the charge −1 lies 0.26 eV higher. (−2/−4) lies 5.76 eV above the valence-band top and 0.60 eV below the conduction-band bottom. It takes more than one electron at once (negative U), and there the charge −3 lies 0.32 eV higher.", "At a charge of 0, it has 4 Hf at 2.39 to 2.54 Å and 6 O at 2.68 to 2.81 Å, where O had 4 Hf at 2.06 to 2.39 Å and 6 O at 2.59 Å. At a charge of +2, it has 1 O at 1.68 Å, where O had 4 Hf at 2.06 to 2.39 Å (of which 4 Hf are now 2.40 to 2.71 Å away), and one O atom has moved 1.0 Å towards the defect's site. At a charge of −2, it has 4 Hf at 2.40 to 2.58 Å and 4 O at 2.67 to 2.77 Å, where O had 4 Hf at 2.06 to 2.39 Å and 4 O at 2.60 Å, and lies 0.4 Å off the site. At a charge of +4, it has 2 O at 1.59 to 1.62 Å and 1 Hf at 2.39 Å, where O had 4 Hf at 2.06 to 2.39 Å (of which 3 Hf are now 2.38 to 3.27 Å away), and lies 1.2 Å off the site, and one O atom has moved 1.1 Å towards the defect's site. At a charge of −4, it has 4 Hf at 2.41 to 2.55 Å and 5 O at 2.67 to 2.92 Å, where O had 4 Hf at 2.06 to 2.39 Å and 4 O at 2.60 Å, and lies 0.3 Å off the site, and 3 O atoms have moved 0.5 to 0.7 Å away from the defect's site.", "Formation energy, not settled: 2.60 eV with the Fermi level in mid-gap (−6.34 eV at the valence-band top and −1.00 eV at the conduction-band bottom), under the conditions of growth that favour the defect most, with chemical potentials, counted from the elements at 0 K, of 0.00 eV for S and −2.84 eV for O, in equilibrium with solid HfOS from the Materials Project. Where the energy is below zero, the defect would form until it had moved the Fermi level.", "At a charge of −2 the defect can capture a hole from the valence-band top, which frees 4.92 eV. Its luminescence isn't settled, since its levels aren't, so these numbers are only for information. The atoms then move, by 4.5 amu^½ Å in mass-weighted distance, and give 0.95 eV to phonons, so the emission peaks at 3.96 eV. Of that relaxation, 0.36 eV is the correction for the cell's size, mostly for the ions' polarisation beyond it. The motion and its forces are only those within the cell. By the forces that set off that motion, the phonons' mean energy is 52 meV, and so the Huang–Rhys factor is 18. That makes the band 0.53 eV wide at half its height in the cold, and 0.60 eV at 300 K. The two states' parabolas cross 4.1 eV up, which is the classical barrier to capture without light. Any error in HSE06's gap passes into these energies. This capture is at the level (−1/−2), 4.92 eV above the valence-band top and 1.45 eV below the conduction-band bottom. That isn't among the levels above, since the state at a charge of −1 misses being stable by 0.26 eV where it comes nearest. In that state, with one unpaired electron and 61% of the atoms' spin on five Hf, it has 4 Hf at 2.40 to 2.63 Å and 5 O at 2.68 to 2.90 Å, where O had 4 Hf at 2.06 to 2.39 Å and 5 O at 2.59 Å, and lies 0.4 Å off the site.", "At a charge of −2, −3 and −4 at least one starting structure didn't settle, or rearranged the whole cell, and is left out.", "These further numbers aren't settled. States at a charge of −3 and −4 aren't counted, since the whole cell rearranged. If they are counted, then by r²SCAN's own states, at +4, +3, +2, +1, 0, −1, −2, −3 and −4, (−2/−4) lies 0.95 eV below the conduction-band bottom, and the uncounted state at a charge of −3 misses being stable by 0.09 eV.", "No charge more positive than +4 was calculated, though it may reach one, so a level may be missing, and the formation energy too high. An electron that might trap itself beside it wasn't sought. Only the nearest neighbours are listed, so longer bonds may be left out.", "The remaining notes are on the crystal's structure and ground state.", "The crystal lies 48 meV per atom above another structure of this formula, a measured one (COD 1528988) in space group P2_1/c."]}, "run_times": {"this_property": ["Our DFT code, r²SCAN single point (6 atoms, 150 k-points): 5 s on 4 vCPUs (AMD EPYC).", "Our DFT code, HSE06 single point with band energies (6 atoms, 72 k-points, bands at 3 k-points): 16 s on 16 vCPUs (AMD EPYC).", "Our DFT code, r²SCAN single point with band energies (6 atoms, 256 k-points, bands at 4 k-points): 7 s on 4 vCPUs (AMD EPYC).", "Our DFT code, r²SCAN DFPT Γ-point phonons, permittivity and Born charges with their ground state (6 atoms, 150 k-points, further k-points of its own for the field's response): 28 s on 4 vCPUs (AMD EPYC).", "pydefect, finite-size charge corrections, 57 runs: 2 to 5 s each on 4 vCPUs, summing to 2.3 min.", "Its runs, timed or not, include those on the perfect crystal, and any on an element, but not those behind its hull of competing phases."]}}